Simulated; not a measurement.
{"series": "Exchange of hydroxide, oxide or water for HSO₄⁻, and a proton, to give Ti(IV) with n × sulfate, at a net charge of 0", "what_changes": "the number of ligands, n", "about": "These values are gathered from the members' own records, and the series may have further members that aren't given here. A pair of members is compared in the methods that have both. The methods disagree on it if two put it in opposite orders, each by more than any stated margin, and it's otherwise too close to tell if one is within that margin. Signs are counted likewise. A percentage is null where the mean size is within the margin. Agreement between methods doesn't show that they're right.", "quantities": [{"quantity": "log₁₀ K of exchange, with 12 outer waters", "methods_and_checks": ["Single points in def2-TZVPD and SMD water, with any CCSD(T) in a local approximation (DLPNO) and near its basis limit, on B3LYP-D4's structures and vibrations of the lowest forms that a learned potential proposed, at 25 °C. Any CCSD(T) has ωB97M-V's outer waters. All methods share their arrangements, which scatter by about 6 kJ/mol a solute, so small differences between members may be chance. We found too few measured constants of this sort to check it. As a rough guide, this is the check of our binding constants. Against 553 binding constants that were measured, or follow from measured constants, ωB97M-V's values with 12 outer waters were 2.5 powers of ten off on average (50% of their mean size), with a mean error of +1.8.", {"for": ["n = 1"], "about": "The local approximation can err more for a metal's oxo ions than for other species. On seven such reactions it was within 0.04 eV of canonical CCSD(T) for four, and off by 1.0, 2.2 and 2.3 powers of ten for the rest, the last being for HMnO₄'s pKa with no outer waters, which it puts at −2.0 against the canonical −4.3 (about 50% off)."}], "members": [{"member": "n = 1", "note": "[Ti(OH)₄(H₂O)₂] + HSO₄⁻ + H⁺ ⇌ [TiO(SO₄)(H₂O)₄] + H₂O.", "ωB97M-V": 10.3, "PBE0-D3(BJ)": 9.9, "r²SCAN-D4": 6.6}, {"member": "n = 2", "note": "[TiO(SO₄)(H₂O)₄] + HSO₄⁻ + H⁺ ⇌ [Ti(SO₄)₂(H₂O)₄] + H₂O.", "ωB97M-V": -4.1, "PBE0-D3(BJ)": -5.1, "r²SCAN-D4": -3.1}]}, {"quantity": "log₁₀ K of exchange, with no outer waters", "methods_and_checks": ["Single points in def2-TZVPD and SMD water, with any CCSD(T) in a local approximation (DLPNO) and near its basis limit, on B3LYP-D4's structures and vibrations of the lowest forms that a learned potential proposed, at 25 °C. Each species' form was chosen by ωB97M-V, allowing for outer waters, and so needn't be its lowest without them, or in another method. We found too few measured constants of this sort to check it. As a rough guide, this is the check of our binding constants. Against 553 binding constants that were measured, or follow from measured constants, ωB97M-V's values with no outer waters were 9.3 powers of ten off on average (185% of their mean size), with a mean error of +9.3.", {"for": ["n = 1"], "about": "The local approximation can err more for a metal's oxo ions than for other species. On seven such reactions it was within 0.04 eV of canonical CCSD(T) for four, and off by 1.0, 2.2 and 2.3 powers of ten for the rest, the last being for HMnO₄'s pKa with no outer waters, which it puts at −2.0 against the canonical −4.3 (about 50% off)."}], "members": [{"member": "n = 1", "note": "[Ti(OH)₄(H₂O)₂] + HSO₄⁻ + H⁺ ⇌ [TiO(SO₄)(H₂O)₄] + H₂O.", "ωB97M-V": 6.4, "PBE0-D3(BJ)": 8.8, "r²SCAN-D4": 6.2, "LC-ωPBE-D3(BJ)": 10.7}, {"member": "n = 2", "note": "[TiO(SO₄)(H₂O)₄] + HSO₄⁻ + H⁺ ⇌ [Ti(SO₄)₂(H₂O)₄] + H₂O.", "ωB97M-V": -8.1, "PBE0-D3(BJ)": -4.5, "r²SCAN-D4": -2.8, "LC-ωPBE-D3(BJ)": -6.6}]}, {"quantity": "the product's shortest bond from the centre to that ligand, in Å", "methods_and_checks": ["B3LYP-D4 in C-PCM water, with no outer waters. Each species' form was chosen by ωB97M-V, allowing for outer waters, and so needn't be its lowest without them, or in another method."], "members": [{"member": "n = 1", "note": "In [TiO(SO₄)(H₂O)₄].", "B3LYP-D4": 1.952}, {"member": "n = 2", "note": "In [Ti(SO₄)₂(H₂O)₄].", "B3LYP-D4": 1.809}]}]}